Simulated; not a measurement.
{"formula": "CuCrO2", "space_group": "R-3m", "property": "the elastic constants, and the bulk, shear and Young's moduli", "method": {"name": "small strains, starting from the crystal as relaxed in vdW-DF-cx", "program": "VASP 6.6.1", "run_in": "vdW-DF-cx", "as_run": ["VASP strained the relaxed crystal, in vdW-DF-cx."], "by_quantity": ["bulk modulus: vdW-DF-cx, Hill's mean"], "in_general": "The cell is strained slightly along each independent direction, its atoms are relaxed, and the elastic constants are read from the stresses, in the ground state's own method and magnetic order. The moduli are Hill's means for a dense polycrystal at 0 K. They say how a perfect crystal gives at first, and nothing of when it yields or breaks. Our DFT code, VASP or ABINIT gives the forces and stresses, and our own scripts fit the constants to them. Outside our DFT code they also relax the atoms, and they correct VASP's stress for its cutoff."}, "notes": ["VASP strained the relaxed crystal, in vdW-DF-cx."], "caution": "Some of these results are doubtful; see the notes after them.", "values": {"bulk_modulus_in_GPa": 157, "shear_modulus_in_GPa": 50, "Young's_modulus_in_GPa": 136}, "structure": {"cell": {"a": 2.909, "c": 17.335}, "sites": [["Cu", "3a", 0, 0, 0], ["Cr", "3b", 0, 0, 0.5], ["O", "6c", 0, 0, 0.1065]], "relaxed_in": "vdW-DF-cx", "starting_structure": "a measured one from the Crystallography Open Database"}, "notes_on_the_results": {"notes": ["Elastic constants in GPa (atoms relaxed under strains of about 1%, x along a and y in the plane of a and b, averaged over magnetic domains): C₁₁ = 190, C₁₂ = 77.3, C₁₃ = 152, C₃₃ = 492, C₄₄ = 30.9, C₁₄ = −5.3.", "A polycrystal, by Hill's mean: bulk modulus 157 GPa, shear modulus 50.0 GPa, Young's modulus 136 GPa, Poisson's ratio 0.36. The crystal is so anisotropic that the mean is only a rough guide, since Reuss's and Voigt's bounds put the bulk modulus between 133 and 181 GPa."]}, "run_times": {"this_calculation": ["The learned potential PET-OMat, finite-difference Hessian to precondition DFT's relaxation, 9 runs (16 atoms): 9 to 10 s each on 4 vCPUs (Intel Xeon), summing to 86 s.", "VASP, vdW-DF-cx relaxation in a fixed cell for the elastic constants, 9 runs (16 atoms, 120 k-points, spin-polarised): from 4.4 min (2 steps) to 37 min (4 steps) on 32 vCPUs, summing to 2.1 h.", "Together these used 68 vCPU-hours."]}}